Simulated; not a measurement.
{"formula": "Ba4CaMo3O12", "space_group": "Immm", "property": "refractive index and optical absorption", "method": {"name": "r²SCAN+U by independent particles, moved to HSE06's gap, without excitons, local fields, phonons or spin–orbit coupling", "program": "dft", "known_error": "We have no test on magnets, and in our tests on 54 other crystals with direct gaps over 1.2 eV, it missed the refractive index measured below the gap by 3% on average."}, "notes": ["In a magnet one shift for all transitions is crude, and those within an ion's own shell, which colour many such crystals, are missing.", "The onsets share the error of HSE06's gap. In our one test on a magnet of a 4d or 5d metal HSE06's gap was about 2 eV wider than the measured one, and in 44 magnetic insulators of 3d metals it missed by 0.7 eV on average.", "The remaining notes are on the crystal's structure and ground state.", "The gap in r²SCAN+U may be too narrow, but a U on Mo or W can also open a gap in a crystal that is really a metal.", "r²SCAN+U can choose the wrong magnetic order, or give one to a crystal that really has none.", "With a U, an order of the d orbitals can distort a crystal far more than it really does."], "caution": "Some of these results are doubtful; see the notes after them.", "values": {"refractive_index_at_long_wavelengths": 2.48, "electronic_permittivity": 6.13, "refractive_index_at_589_nm": 2.2, "refractive_index_at_589_nm_by_polarisation": {"along a": 2.7, "along b": 2.48, "along c": 1.92}, "birefringence_at_long_wavelengths": 0.047, "birefringence_at_589_nm": 0.784, "abbe_number": null, "onset_of_direct_absorption_at_1_per_μm_eV": 1.53, "onset_above_band_gap_eV": 0.71, "onset_of_direct_absorption_at_10_per_μm_eV": 1.7, "direct_absorption_at_589_nm_per_μm": 22, "efficiency_of_an_ideal_solar_cell_0.5_μm_thick_by_direct_absorption_percent": 15.6}, "structure": {"cell": {"a": 8.214, "b": 8.302, "c": 8.314}, "sites": [["Ba", "8k", 0.25, 0.25, 0.25], ["Ca", "2a", 0, 0, 0], ["Mo", "2b", 0, 0.5, 0.5], ["Mo", "2c", 0.5, 0.5, 0], ["Mo", "2d", 0.5, 0, 0.5], ["O", "4e", 0.2728, 0, 0], ["O", "4f", 0.2485, 0.5, 0], ["O", "4g", 0, 0.2742, 0], ["O", "4h", 0, 0.2563, 0.5], ["O", "4i", 0, 0, 0.2649], ["O", "4j", 0.5, 0, 0.2513]], "relaxed_in": "r²SCAN+U (U = 2.7 eV on Mo)", "starting_structure": "a calculated one from the Alexandria database"}, "ground_state": {"method": "r²SCAN+U", "program": "dft", "energy_above_hull_meV_per_atom": 18, "magnetic_order": "antiferromagnetic"}, "notes_on_the_results": {"notes": ["Every transition is moved up by 0.08 eV, which makes the least direct gap 0.98 eV, as in HSE06. The band gap in HSE06 is 0.82 eV, and without phonons nothing is absorbed between the two. The calculated cell, of 40 atoms, is nearly 8 copies of a smaller one, whose bands it folds together, so the least direct gap here may be an indirect gap of that smaller cell.", "The transition across r²SCAN+U's least direct gap is forbidden or nearly so: its Kane energy 2|p|²/m is under 0.01 eV. The first transition at that point whose mean Kane energy is 1 eV or more lies 2.55 eV higher.", "Direct absorption that is under 1 per μm, but can still matter in a thick piece, begins at the least direct gap of 0.98 eV.", "Some polarisation reaches 1 per μm at 1.13 eV, but from 1.35 to 1.52 eV none does, and only at 1.66 eV do they all. By axis, it is first reached at 1.13 eV along a, 1.52 eV along b and 1.66 eV along c. In between, the strongest absorption falls back to 0.45 per μm, at 1.50 eV.", "Up to 8 eV, the mean ε₂, smoothed by 0.1 eV, has peaks of 5.3 at 1.8 eV, 4.9 at 4.5 eV and 4.9 at 7.7 eV.", "Light of 589 nm lies above the direct gap, so the index there is the real part of a complex one, which we haven't tested and which can change fast with the wavelength. The mean index rises by 0.1470 from 656 to 486 nm, for an Abbe number of 7.9, which doesn't count, since the crystal absorbs at or near those wavelengths.", "Sunlight (AM1.5G) offers 53.5 mA/cm² above the band gap of 0.82 eV, of which a film 500 nm thick on a mirror, with no reflection at its front, absorbs 32.7 by direct transitions. With only the radiative loss of a perfect absorber with that gap, a film's efficiency would be 15.6%.", "A weaker band lies below the main absorption, and the onset at 1 per μm may be either's.", "HSE06 can hold up moments and open a false gap in a compound of a 4d or 5d metal that is really a metal, as many ruthenates and molybdates are.", "The remaining notes are on the crystal's structure and ground state.", "The crystal's structure is within 0.1 Å of space group I4/mmm.", "The crystal's relaxation began in space group Im-3m with 20 atoms in the primitive cell, and didn't keep that symmetry."]}, "run_times": {"this_property": ["HSE06 single point with band energies, 2 runs (40 atoms, 3×3×3 k-mesh, bands at 8 k-points, spin-polarised): 84 to 91 s each on 32 vCPUs (Intel Xeon).", "PBEsol+U single point, 2 runs (40 atoms, 4 k-points, spin-polarised): 14 to 16 s each on 4 vCPUs (Intel Xeon).", "PBEsol+U search for the lowest filling of the orbitals (40 atoms, 4 k-points, spin-polarised, light settings): 2.5 min on 4 vCPUs (Intel Xeon).", "r²SCAN+U single point with independent-particle optics (40 atoms, 96 k-points, 48-point k-mesh for the optics, 365 bands, k·p interpolation between the k-points, spin-polarised): 3.4 min on 16 vCPUs (AMD EPYC).", "r²SCAN+U single point with independent-particle optics (40 atoms, 96 k-points, 1 k-point for the optics, 131 empty bands, spin-polarised): 77 s on 16 vCPUs (AMD EPYC).", "Together these used 3.0 vCPU-hours."]}}